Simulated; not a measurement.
{"formula": "Y2C", "space_group": "P6_3/mmc", "property": "magnetic moments under pressure", "method": {"name": "r²SCAN, from cells of slightly less and more volume with the shape and atoms relaxed, at 0 K", "program": "dft", "known_error": "In our tests of r²SCAN on three strongly magnetic metals, the net moment's fall with pressure was within 12% of the measured one in two of them, but three times too small in YFe₂, and in 29 crystals whose d ln m/d ln V was 1 or more, another meta-GGA found no magnetic order in half, and typically differed by a factor of two in the rest."}, "caution": "Some of these results are doubtful; see the notes after them.", "structure": {"cell": {"a": 3.593, "c": 12.533}, "sites": [["Y", "4f", "1/3", "2/3", 0.1072], ["C", "2a", 0, 0, 0]], "relaxed_in": "r²SCAN", "starting_structure": "a calculated one from the Alexandria database"}, "values": {"log_moment_slope_with_log_volume": 1.54, "hydrostatic_bulk_modulus_GPa": 55.8}, "ground_state": {"method": "r²SCAN", "program": "dft", "energy_above_hull_meV_per_atom": 34, "magnetic_order": "ferromagnetic", "kind_of_order_is_decided_in_this_method": false}, "notes_on_the_results": {"notes": ["With 2% less and more volume (steps of 0.02 in ln V), and the shape and atoms relaxed, in the same magnetic order, the pressure changes by +1.17 and −1.06 GPa, which is a bulk modulus of 55.8 GPa. Each 1% of volume changes a by 0.27% and c by 0.47%.", "The integral of the spin density's size, which is 0.17 μB per atom, changes by −2.84% when squeezed and by +3.32% when stretched, so d ln m/d ln V is 1.54. The net moment changes by −0.017 and +0.020 μB per formula unit.", "In this method a strain lowers the structure's energy, so it is mechanically unstable, and these results are for it with its symmetry kept.", "The remaining notes are on the crystal's structure and ground state.", "The crystal lies 34 meV per atom above another structure of this formula, a measured one (COD 1531888) in space group R-3m.", "DFT often gives a metal weak moments that the real one lacks, so this one's may not be real."]}, "run_times": {"this_property": ["r²SCAN relaxation in a fixed cell, 5 runs (6 atoms, 784 k-points, spin-polarised): from 5 s (1 step) to 15 s (2 steps) on 16 vCPUs, summing to 47 s."]}}